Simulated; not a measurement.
{"formula": "TlCu2MnS4", "space_group": "I-42m", "property": "optical response and colour of a metal", "method": {"name": "r²SCAN", "program": "dft", "known_error": "In our tests on 21 metals, its reflectance near 633 nm missed the measured one by 4 percentage points in the median, but by 19 to 28 in copper, TiN and AuAl₂, and in an earlier test by 38 in VN."}, "notes": ["The spectrum is that of independent particles, without local fields or spin–orbit coupling. The free electrons' damping isn't calculated, but taken as 0.1 eV. The transitions between bands are smeared by 0.1 eV, and their lifetimes, which would smooth peaks and dips, are left out.", "A reflectance is a flat surface's at normal incidence, and the colour is that of its mirror reflection in daylight. They and ε are means over polarisations. The film is free-standing and has that mean ε, and the sunlight is AM1.5G. The sphere is far smaller than the wavelength, and a value for a range is a mean over photon energy.", "r²SCAN puts the filled d bands of Cu too high, so any transitions from them begin too low, in a true metal by some tenths of an eV. These are the figures of the magnetic order that is given, and can change much with that order. The plasma energy and colour can be far off if the moments are false.", "The lowest plasmon is taken as the first energy at which ε₁ rises through zero with an ε₂ under 2, or under 5 if that zero is sharp. The strongest peak of energy loss can lie far higher. Over 8 eV ε₁ often grazes zero, so the plasmon can be many eV wide, and another zero could have counted. Its energy hasn't been tested against measurement.", "The remaining notes are on the crystal's structure and ground state.", "Without a U, r²SCAN can turn an insulating sulfide or selenide with moments into a metal, as r²SCAN did GaV₄S₈ in our tests, though most such metals had no gap in HSE06 either.", "r²SCAN can give a metal moments that are too large, or that the real one lacks, and can choose the wrong order."], "caution": "The crystal's structure or ground state is in some doubt; see the notes after the results.", "structure": {"cell": {"a": 5.487, "c": 10.889}, "sites": [["Tl", "2a", 0, 0, 0], ["Cu", "4d", 0, 0.5, 0.25], ["Mn", "2b", 0, 0, 0.5], ["S", "8i", 0.2325, 0.2325, 0.3611]], "relaxed_in": "r²SCAN", "starting_structure": "a calculated one from the Alexandria database"}, "values": {"unscreened_plasma_energy_of_free_electrons_eV": 2.38, "least_unscreened_plasma_energy_over_polarisations_eV": 2.25, "polarisation_of_plasmon_and_onset": "along c", "lowest_plasmon_eV": 15.92, "interband_onset_eV": null, "reflectance_percent": {"450 nm": 26, "550 nm": 25, "633 nm": 25, "650 nm": 25}, "permittivity_at_633_nm": {"ε1": 5.7, "ε2": 4.8}, "interband_ε2": {"0.5 eV": 15, "0.75 eV": 11, "1 eV": 4.4, "1.25 eV": 2.5, "1.5 eV": 3.4, "2 eV": 4.8, "3 eV": 5.1, "5 eV": 5.1}, "colour_CIELAB": {"L*": 57, "a*": 0, "b*": -2, "C*": 2}, "sunlight_absorbed_by_an_opaque_piece_percent": 71, "daylight_through_a_10_nm_film_percent": 59, "width_of_hyperbolic_range_eV": 0.0, "absorption_of_a_small_sphere_in_water_um2_per_um3": {"400 to 700 nm": 13, "700 to 1350 nm": 11}, "mean_interband_ε2_from_800_to_2500_nm": 6.8}, "ground_state": {"method": "r²SCAN", "program": "dft", "energy_above_hull_meV_per_atom": 30, "magnetic_order": "ferromagnetic"}, "notes_on_the_results": {"notes": ["The free electrons' plasma energy is 2.38 eV (2.2 across c and 2.6 along c). The plasmon is given for light polarised along c, where the crystal conducts best. That polarisation's ε₁ first rises through zero at 1.16 eV, but with an ε₂ of 2.9 that is too damped to count as a plasmon. With such a loss a zero counts only if its width is under a fifth of its energy, and this one's width is 0.30 eV. The lowest zero that is sharp, or has little loss, is the plasmon at 15.92 eV.", "Up to 8 eV, the mean ε₂ of the transitions between bands has local peaks of 5.7 at 2.6 eV and 6.6 at 5.9 eV. For light polarised along c, the ε₂ of the transitions between bands is already over 1 at 0.3 eV, the lowest energy that is looked at, so no onset is given. A clear window, in which it stays under 1 just above the plasmon, is looked for only where the plasmon lies under 5 eV.", "At 633 nm, depending on the polarisation, it reflects 24% across c and 26% along c, a contrast of 2 points.", "Between 0.5 and 5 eV, a small sphere of it in water absorbs with its most prominent peak at 1.04 eV, where its cross-section for each volume is 21 μm² per μm³ and ε is −2.5 + 4.2i for the polarisation that absorbs most. By 5 eV that cross-section has risen further, to 29. The sphere's plasmon needs ε₁ near −3.5 and a small ε₂.", "The remaining notes are on the crystal's structure and ground state.", "The Mn ions lie on a symmetry axis and, by a rough count from the net moment, may have their d level partly filled. Uniform strains that split it led to no clearly lower state, but no run started from a Jahn–Teller distortion that alternates from ion to ion. So r²SCAN could have missed a gap that needs such a distortion, or an order of the orbitals or charges."]}, "run_times": {"this_property": ["r²SCAN single point with independent-particle optics (8 atoms, 600 k-points, 101 bands, k·p interpolation between the k-points, spin-polarised): 4.0 min on 4 vCPUs (Intel Xeon)."]}}